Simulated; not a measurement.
{"formula": "WIr3", "space_group": "P6_3/mmc", "property": "relaxed structure and formation energy", "method": {"name": "r²SCAN", "program": "dft", "known_error": "On alloys and other crystals with few anions or none in our tests, it missed measured formation enthalpies by 0.05 eV per atom and volumes by 1.5% on average."}, "notes": ["A learned potential took the relaxation's first steps, and DFT finished it. No distortion of lower symmetry was looked for, except any that an order of spins or orbitals brings, so the crystal may be unstable against one.", "The values with spin–orbit coupling rest on a further run, with no atom moved. All the others leave it out.", "The hull is built from a list of measured and predicted phases of these elements, in the same method. Most of those were relaxed by a learned potential and then loosely by DFT, which in a few left the potential's cell as it was.", "In our tests the cohesive energies of 22 transition metals missed by 0.4 eV per atom on average, and a compound carries its elements' errors in proportion.", "The states at the Fermi level are averaged over about 0.1 eV.", "The formation energy is relative to bcc W and fcc Ir."], "values": {"formation_energy_eV_per_atom": -0.367, "energy_above_hull_meV_per_atom": 0, "cohesive_energy_eV_per_atom": 7.7, "band_gap_eV": 0.0, "states_at_fermi_level_per_eV_per_atom": 0.5, "unenhanced_sommerfeld_coefficient_mJ_per_K2_per_mol_of_atoms": 1.17, "density_g_per_cm3": 21.86, "volume_Å3_per_atom": 14.44, "magnetic_order": "none", "formation_energy_with_spin_orbit_eV_per_atom": -0.358, "band_gap_with_spin_orbit_eV": 0.0, "states_at_fermi_level_with_spin_orbit_per_eV_per_atom": 0.5, "dimensions_of_bonding": 3, "is_polar": false, "nearest_neighbours_Å": {"Ir–Ir": 2.71, "W–Ir": 2.72}, "neighbours": {"W": "12 Ir (6 at 2.72 and 6 at 2.75 Å) [anticuboctahedron]", "Ir": "8 Ir (4 at 2.71, 2 at 2.75 and 2 at 2.76 Å) and 4 W (2 at 2.72 and 2 at 2.75 Å) [anticuboctahedron]"}, "shortest_distances_of_other_pairs_Å": {"W–W": 3.87}, "lowest_mixture_of_other_formulas": [{"formula": "WIr5", "space_group": "Cmmm", "share_of_atoms": 0.5, "formation_energy_eV_per_atom": -0.238, "structure_is_from": "Alexandria"}, {"formula": "WIr2", "space_group": "Pnma", "share_of_atoms": 0.5, "formation_energy_eV_per_atom": -0.367, "structure_is_from": "Alexandria"}], "energy_above_that_mixture_meV_per_atom": -65}, "measured": ["Measured at an unlisted temperature: a = 5.496 Å and c = 4.390 Å (Giessen et al., Journal of the Less-Common Metals 10, 147, 1966; COD 1538094). The relaxed volume is 0.6% larger. In the measured cell, the relaxed fractional coordinates put every atom within 0.01 Å of its measured place.", "Measured: volume 14.35 Å³/atom (diffraction)."], "structure": {"cell": {"a": 5.507, "c": 4.399}, "sites": [["W", "2c", "1/3", "2/3", 0.25], ["Ir", "6h", 0.8336, 0.6672, 0.25]], "relaxed_in": "r²SCAN", "before_relaxation": {"source": "a measured one from the Crystallography Open Database", "space_group": "P6_3/mmc", "cell": {"a": 5.496, "c": 4.39}, "sites": [["W", "2c", "1/3", "2/3", 0.25], ["Ir", "6h", 0.833, 0.666, 0.25]]}}, "notes_on_the_results": {"notes": ["Learned potentials relaxed some other structures of this formula and put them higher, and DFT didn't calculate them. The nearest is in space group Pm-3m, and is estimated to lie about 70 meV per atom higher.", "The relaxed crystal is itself among the listed phases, one from the Materials Project, and the Materials Project or the COD lists a sample in its space group.", "No lower state came from starting with parallel spins."]}, "run_times": {"relaxation_and_ground_state": ["r²SCAN single point, 5 runs (8 atoms): from 5 s (392 k-points, light settings) to 26 s (392 k-points, spin-polarised, light settings) on 4 vCPUs (AMD EPYC), summing to 65 s.", "r²SCAN relaxation (8 atoms, 441 k-points, 5 steps): 24 s on 4 vCPUs (AMD EPYC).", "r²SCAN single point with band energies (8 atoms, 441 k-points, bands at 166 k-points): 20 s on 4 vCPUs (AMD EPYC).", "r²SCAN single point with density of states (8 atoms, 189 k-points, 1,512-point k-mesh for the density of states): 10 s on 4 vCPUs (AMD EPYC).", "r²SCAN+SOC single point with density of states (8 atoms, 189 k-points, 1,512-point k-mesh for the density of states): 30 s on 16 vCPUs (AMD EPYC).", "Together these used 16 vCPU-minutes."]}}